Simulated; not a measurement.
{"formula": "YIr3Si7", "space_group": "R-3c", "property": "Mössbauer parameters", "of": {"nucleus": "193Ir"}, "method": {"name": "r²SCAN", "program": "dft", "known_error": "These runs use's own PAW data, which differ from the ground state's."}, "notes": ["Spin–orbit coupling is left out, which can move the gradients at and beside Ir. In our tests it moved some heavy elements' by next to nothing, and Bi's in Bi₂Se₃ by over half."], "caution": "The crystal's structure or ground state is in some doubt; see the notes after the results.", "values": {"sites": {"Ir": {"isomer_shift_mm_per_s": 0.45, "quadrupole_splitting_mm_per_s": -2.15, "Vzz_1e21_V_per_m2": -13.1, "asymmetry": 0.62, "Vzz_axis": "at 90° to its shortest bond (to Si)"}}}, "structure": {"cell": {"a": 7.588, "c": 20.105}, "sites": [["Y", "6b", 0, 0, 0], ["Ir", "18e", 0.3211, 0, 0.25], ["Si", "6a", 0, 0, 0.25], ["Si", "36f", 0.0119, 0.2003, 0.1379]], "relaxed_in": "r²SCAN", "starting_structure": "a calculated one from the Alexandria database"}, "ground_state": {"method": "r²SCAN", "program": "dft", "energy_above_hull_meV_per_atom": 0, "magnetic_order": "none"}, "notes_on_the_results": {"notes": ["The parameters are for atoms at rest. Velocities are for the γ ray of 73 keV. The splitting has the sign of eQVzz, for the ground level's tabulated quadrupole moment Q of +751 mb (Stone, IAEA, INDC(NDS)-0833, 2021).", "By Löwdin's projections in the DFT code, Ir's d orbitals hold 8.07 electrons, and dxy + dx²−y² − (dxz + dyz)/2 − dz² is −0.20, with z along the axis of Vzz. These counts move charge from anions to cations, so they compare only between sites with like neighbours, and to about 0.03 electron. A positive imbalance makes Vzz more positive, but uneven p orbitals, which aren't counted, often outweigh it.", "The isomer shift is against Ir metal, from the density at the nucleus by a straight line that is fitted to the measured shifts of 7 sites. So few sites make the known error itself unsure, and five of them are complex ions, which we calculated in salts of our own choice.", "The remaining notes are on the crystal's structure and ground state.", "The ground state's bands, in r²SCAN, touch or overlap only slightly, and that functional can close a real gap."]}, "run_times": {"this_property": ["r²SCAN single point with electric field gradients (22 atoms, 700 k-points): 3.8 min on 4 vCPUs (Intel Xeon).", "r²SCAN single point with electric field gradients on a coarser k-mesh as a check (22 atoms, 320 k-points): 32 s on 4 vCPUs (Intel Xeon).", "r²SCAN single point (22 atoms, 320 k-points): 15 s on 16 vCPUs (AMD EPYC).", "Together these used 21 vCPU-minutes."]}}